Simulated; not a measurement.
{"formula": "IrGa", "space_group": "Pm-3m", "property": "surface energy and work function", "of": {"face": "(1 1 1)", "terminations": ["Ga, with Ir at 0.87 Å beneath it as cut", "Ir, with Ga at 0.87 Å beneath it as cut"]}, "method": {"name": "r²SCAN on a slab", "program": "dft", "known_error": "In our r²SCAN tests, work functions were 0.2 eV too low on average and up to 0.7 (37 faces of 16 crystals), and five elements' mean surface energies within 21% of measurement; compounds' are untested."}, "notes": ["The surface stress is rough: in our test on one face of a metal, it went from 0.8 to 1.9 N/m with the mesh and the thickness.", "The cut breaks 37.8 Ir–Ga (2.62 Å), 18.9 Ga–Ga (3.03 Å) and 18.9 Ir–Ir (3.03 Å) bonds per nm², for the two new faces together.", "The slab's two sides differ, so its energy and stress are their means, and any pair of numbers is in the order of the terminations.", "The slab is bare and stoichiometric. A learned potential (PET-OMat) chose its cut and starting positions, from which r²SCAN relaxed it, with its middle held. A reconstruction may have been missed, and no other thickness was tried.", "The values leave out spin–orbit coupling.", "The remaining notes are on the crystal's structure and ground state.", "A real form can lie above another if it is made at high pressure or temperature. DFT can also misrank two forms, as r²SCAN puts rutile above anatase, and hcp Co above bcc."], "values": {"mean_surface_energy_J_per_m2": 1.62, "work_function_eV": [4.85, 4.85], "mean_tensile_surface_stress_averaged_over_directions_N_per_m": 3.8, "outer_atoms_move_out_from_slab_middle_A": [{"Ga": -0.02}, {"Ir": -0.28}]}, "structure": {"cell": {"a": 3.026}, "sites": [["Ir", "1a", 0, 0, 0], ["Ga", "1b", 0.5, 0.5, 0.5]], "relaxed_in": "r²SCAN", "starting_structure": "a measured one from the Crystallography Open Database", "slab": {"atoms": 18, "thickness_A": 15.7, "surface_cell": {"a": 4.28, "b": 4.28, "gamma": 60.0}}}, "ground_state": {"method": "r²SCAN", "program": "dft", "energy_above_hull_meV_per_atom": 11, "magnetic_order": "none"}, "notes_on_the_results": {"notes": ["Another cut of this face gives 1.49 J/m².", "Another cut of this face gives 1.63 J/m².", "The remaining notes are on the crystal's structure and ground state.", "The crystal lies 11 meV per atom above another structure of this formula, one built by analogy with a form of ZrIr, in space group C2/m."]}, "run_times": {"this_property": ["The learned potential PET-OMat, first guess at the structure, which DFT may not use (2 atoms): 8 s on 4 vCPUs (Intel Xeon).", "The learned potential PET-OMat, screening and relaxations of candidate slabs, 3 runs (at most 112 atoms): from 22 s (1 face) to 46 s (7 faces) on 16 vCPUs, summing to 93 s.", "r²SCAN relaxation in a fixed cell (14 atoms, 108 k-points, cell with vacuum, 4 steps): 59 s on 4 vCPUs (Intel Xeon Platinum 8488C).", "r²SCAN relaxation in a fixed cell, 4 runs (cell with vacuum): from 18 s (20 atoms, 81 k-points, 4 steps) to 40 s (36 atoms, 45 k-points, 5 steps) on 16 vCPUs (AMD EPYC), summing to 1.9 min.", "r²SCAN single point, 5 runs: from 12 s (4 atoms, 3,718 k-points) to 59 s (4 atoms, 3,952 k-points) on 4 vCPUs, summing to 2.6 min.", "r²SCAN single point, 4 runs (cell with vacuum): from 16 s (18 atoms, 169 k-points) to 57 s (36 atoms, 104 k-points) on 16 vCPUs (AMD EPYC), summing to 2.3 min.", "Together these used 1.8 vCPU-hours.", "These runs were for 5 cuts of its faces together."]}}